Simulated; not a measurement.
{"formula": "Mo2N", "space_group": "P6_3/mmc", "property": "shifts of the vibrations at Γ with pressure", "method": {"name": "harmonic modes at Γ, from force constants by perturbation theory in r²SCAN, in cells with 2% less and more volume, with the shape and atoms relaxed", "program": "The DFT code, with our own scripts for the modes and their slopes", "known_error": "In our only test on a metal, Sb, the slope was nearly twice the measured one, while in 14 insulators without moments, half of 62 measured slopes, all under 10 cm⁻¹ per GPa, were met within 0.4."}, "notes": ["A Grüneisen parameter is −d ln ν/d ln V, and a slope is that times the frequency over the bulk modulus, both at zero pressure and 0 K.", "A line whose frequency is imaginary or zero is given no shift.", "In our tests, two codes' Grüneisen parameters differed by up to 0.15 for lines above 170 cm⁻¹, and mostly by up to 0.4 for those from 90 to 150, and none under 90 was compared. For a line near 90 cm⁻¹ that pressure softens fast, they were −5.9 and −4.4.", "In our tests on 20 non-magnetic metals in r²SCAN, 1.5 times the k-points along each axis changed the highest line's Grüneisen parameter by 3% or less in 18, and by 10 and 14% in the other two.", "A negative frequency is an imaginary one.", "The k-points can move a metal's low modes far: in our tests a denser mesh raised one by half in one metal, and made a large imaginary one real in another."], "caution": "Some of these results are doubtful; see the notes after them.", "structure": {"cell": {"a": 2.856, "c": 10.208}, "sites": [["Mo", "4f", "1/3", "2/3", 0.6128], ["N", "2c", "1/3", "2/3", 0.25]], "relaxed_in": "r²SCAN", "starting_structure": "a guess, made by putting other elements into another crystal's structure, and relaxing or resizing it with learned potentials"}, "values": {"highest_mode_slope_cm-1_per_GPa": 3.4, "highest_mode_gruneisen_parameter": 1.95, "least_gruneisen_parameter_of_modes_from_50_cm-1": 1.22, "modes": [{"frequency_cm-1": -31, "symmetry": "E2g", "allowed_in": "Raman", "gruneisen_parameter": null, "slope_cm-1_per_GPa": null, "kinetic_energy_and_motion": "Mo 93%"}, {"frequency_cm-1": 135, "symmetry": "E1g", "allowed_in": "Raman", "gruneisen_parameter": 2.3, "slope_cm-1_per_GPa": 1.0, "kinetic_energy_and_motion": "Mo 100%"}, {"frequency_cm-1": 145, "symmetry": "E2u", "allowed_in": "neither Raman nor infrared", "gruneisen_parameter": 1.4, "slope_cm-1_per_GPa": 0.6, "kinetic_energy_and_motion": "Mo 100%"}, {"frequency_cm-1": 178, "symmetry": "B1g", "allowed_in": "neither Raman nor infrared", "gruneisen_parameter": 2.03, "slope_cm-1_per_GPa": 1.1, "kinetic_energy_and_motion": "Mo 99%"}, {"frequency_cm-1": 253, "symmetry": "B2u", "allowed_in": "neither Raman nor infrared", "gruneisen_parameter": 1.22, "slope_cm-1_per_GPa": 1.0, "kinetic_energy_and_motion": "Mo 100%"}, {"frequency_cm-1": 319, "symmetry": "A1g", "allowed_in": "Raman", "gruneisen_parameter": 1.91, "slope_cm-1_per_GPa": 1.9, "kinetic_energy_and_motion": "Mo 100%"}, {"frequency_cm-1": 457, "symmetry": "E1u", "allowed_in": "infrared", "gruneisen_parameter": 1.75, "slope_cm-1_per_GPa": 2.5, "kinetic_energy_and_motion": "N 93%; stretches Mo–N"}, {"frequency_cm-1": 488, "symmetry": "E2g", "allowed_in": "Raman", "gruneisen_parameter": 1.72, "slope_cm-1_per_GPa": 2.6, "kinetic_energy_and_motion": "N 93%; stretches Mo–N"}, {"frequency_cm-1": 489, "symmetry": "B1g", "allowed_in": "neither Raman nor infrared", "gruneisen_parameter": 2.12, "slope_cm-1_per_GPa": 3.2, "kinetic_energy_and_motion": "N 99%; stretches Mo–N"}, {"frequency_cm-1": 562, "symmetry": "A2u", "allowed_in": "infrared", "gruneisen_parameter": 1.95, "slope_cm-1_per_GPa": 3.4, "kinetic_energy_and_motion": "N 93%; stretches Mo–N"}], "bulk_modulus_GPa": 322, "percent_change_of_axes_for_1_percent_of_volume": {"a": 0.33, "c": 0.34}}, "measured": ["Measured on Mo2N (phase not stated): bulk modulus 301 GPa."], "ground_state": {"method": "r²SCAN", "program": "dft", "energy_above_hull_meV_per_atom": 19, "magnetic_order": "none"}, "notes_on_the_results": {"notes": ["In frozen waves, with the same functional and other k-points, the mode nearest to the one at 31i cm⁻¹ lies at 11, so that frequency is doubtful.", "If it's really a metal, free electrons largely hide the infrared lines.", "The lowest frequency is too near zero to tell whether the crystal would distort, since for such a vibration a real one under 48 cm⁻¹ can't be told from an imaginary one.", "In its harmonic spectrum, by frozen waves, a mode at Γ or on the zone's boundary is too soft, beside the calculation's noise, to be sure of its frequency or that it's real."]}, "run_times": {"this_property": ["r²SCAN relaxation in a fixed cell, 5 runs (6 atoms, 1,445 k-points): from 9 s (2 steps) to 14 s (3 steps) on 4 vCPUs (AMD EPYC), summing to 55 s.", "r²SCAN DFPT Γ-point phonons with their ground state, 3 runs (6 atoms, 1,445 k-points): 88 s to 1.7 min each on 16 vCPUs (AMD EPYC), summing to 4.8 min.", "Together these used 81 vCPU-minutes."]}}